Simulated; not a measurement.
{"series": "the Si vacancy in a stack of Si₀.₅Ge₀.₅ on Si(001), by its depth at interface 1, the (001) interface of Si₀.₅Ge₀.₅ under Si", "what_changes": "its depth, and with it the local bonds and strain, and the potential of any built-in field, which in a glass is an accident of this small cell", "about": "These values are gathered from the members' own records, and the series may have further members that aren't given here. A pair of members is compared in the methods that have both. The methods disagree on it if two put it in opposite orders, each by more than any stated margin, and it's otherwise too close to tell if one is within that margin. Signs are counted likewise. A percentage is null where the mean size is within the margin. Agreement between methods doesn't show that they're right.", "quantities": [{"quantity": "the level 0/−1, in eV over the valence edge of Si₀.₅Ge₀.₅", "methods_and_checks": ["Plane-wave PAW DFT, with waves that fade out about a cutoff of 510 eV and end at 561, the one k-point (¼, ¼, ¼) and 0.01 eV of Gaussian smearing. The meta-GGA r²SCAN and the screened hybrid HSE06 each relaxed all the atoms, at a fixed lattice. Each cell is a periodic stack of 200 to 350 atoms or so, and a charge's images are corrected for in a model of layered dielectrics. Each charge has the lowest form that a search found near that site with the charge kept at the defect. Where a level lies outside the stack's gap, one of its charges is only metastable, and may lie several eV over a form that gives its carrier to the bands. A layer's band edges are calculated apart, in the same functional on a k-mesh, and lined up by the potential at its inner atoms. They are the bulk material's, and lack a thin layer's confinement, though a monolayer's are those of the lone sheet. A crystal's have r²SCAN's shift from spin–orbit coupling, which nothing else has, and a glass's lie in the tails of its bands. Against 10 measured levels of dangling bonds at Si and SiC under SiO₂, HSE06 was 0.58 eV off on average (28% of the gap). That failed our check, as it did no better between like cases than predicting no change. On Si its +1/0 levels were on average 0.31 eV too low (28%), and its 0/−1 levels 0.13 eV too high (12%). On SiC those of a C adatom over a second-layer C, which may not be the measured centre, were 2.01 eV too high (62%). Against 46 measured levels of main-group defects in bulk crystals, placed in the middle of such stacks' channels, HSE06 gave a value for 43, and was 0.13 eV off on average (7% of the gap). That missed our marks, but beat predicting no change between like cases. Against 24 measured levels of transition metals placed likewise, HSE06 was 0.18 eV off on average (13% of the gap). That passed our check. Against 7 measured valence offsets of heterojunctions, HSE06 was 0.12 eV off on average (23% of their size). That missed our marks, but beat predicting no change between like cases. HSE06's isotropic hyperfine couplings were a median of 22% from 9 measured ones. That missed our marks, but beat predicting no change between like cases."], "members": [{"member": "7.7 Å into the Si₀.₅Ge₀.₅ from interface 1, the (001) interface of Si₀.₅Ge₀.₅ under Si (at Si66, which was bonded to two Ge and two Si)", "HSE06": 0.4, "HISS": 0.54, "TASK": 0.27, "r²SCAN": 0.19}, {"member": "4.9 Å into the Si₀.₅Ge₀.₅ from interface 1, the (001) interface of Si₀.₅Ge₀.₅ under Si (at Si83, which was bonded to two Ge and two Si)", "HSE06": 0.36, "HISS": 0.52, "TASK": 0.23, "r²SCAN": 0.15}, {"member": "3.5 Å into the Si₀.₅Ge₀.₅ from interface 1, the (001) interface of Si₀.₅Ge₀.₅ under Si (at Si94, which was bonded to two Ge and two Si)", "HSE06": 0.37, "HISS": 0.51, "TASK": 0.25, "r²SCAN": 0.16}, {"member": "2.1 Å into the Si₀.₅Ge₀.₅ from interface 1, the (001) interface of Si₀.₅Ge₀.₅ under Si (at Si104, which was bonded to two Ge and two Si)", "note": "In r²SCAN charge 0 lies 0.11 eV lower, by its relaxation alone, once the defect has moved to a site nearby, which isn't counted here.", "HSE06": 0.32, "HISS": 0.46, "TASK": 0.19, "r²SCAN": 0.11}, {"member": "0.7 Å into the Si₀.₅Ge₀.₅ from interface 1, the (001) interface of Si₀.₅Ge₀.₅ under Si (at Si113, which was bonded to two Ge and two Si)", "HSE06": 0.27, "HISS": 0.43, "TASK": 0.13, "r²SCAN": 0.06}, {"member": "0.7 Å into the Si from interface 1, the (001) interface of Si₀.₅Ge₀.₅ under Si (at Si123, which was bonded to three Si and one Ge)", "note": "In HSE06's charge −1 every held start rebonded, so that the defect left the site at which it was made, or spread into the glass. A level to a charge that stayed includes that rearrangement, which needn't be undone when the carrier returns. In r²SCAN charge 0 lies 0.50 eV lower, by its relaxation alone, once the defect has moved to a site nearby, which isn't counted here. In HSE06's charge −2 a neighbouring Si has moved into the vacant site and left its own, which makes another defect. So a level between such a charge and another joins two different defects.", "HSE06": -0.29, "HISS": -0.12, "TASK": -0.36, "r²SCAN": -0.45}, {"member": "2.0 Å into the Si from interface 1, the (001) interface of Si₀.₅Ge₀.₅ under Si (at Si134, which was bonded to four Si)", "note": "In HSE06 these two charges are never the lowest together. In r²SCAN charge +2 lies 0.34 eV lower, by its relaxation alone, once the defect has moved to a site nearby, which isn't counted here. In r²SCAN charge +1 lies 0.32 eV lower, by its relaxation alone, once the defect has moved to a site nearby, which isn't counted here. In r²SCAN charge 0 lies 0.32 eV lower, by its relaxation alone, once the defect has moved to a site nearby, which isn't counted here. In r²SCAN charge −1 lies 0.83 eV lower, by its relaxation alone, once the defect has moved to a site nearby, which isn't counted here.", "HSE06": 0.22, "HISS": 0.36, "TASK": 0.16, "r²SCAN": 0.05}, {"member": "3.4 Å into the Si from interface 1, the (001) interface of Si₀.₅Ge₀.₅ under Si (at Si143, which was bonded to four Si)", "note": "In HSE06's charge −1 a neighbouring Si has moved into the vacant site and left its own, which makes another defect. So a level between such a charge and another joins two different defects.", "HSE06": 0.23, "HISS": 0.37, "TASK": 0.09, "r²SCAN": 0.02}, {"member": "4.8 Å into the Si from interface 1, the (001) interface of Si₀.₅Ge₀.₅ under Si (at Si153, which was bonded to four Si)", "note": "In r²SCAN charge +2 lies 0.10 eV lower, by its relaxation alone, once the defect has moved to a site nearby, which isn't counted here.", "HSE06": 0.23, "HISS": 0.36, "TASK": 0.11, "r²SCAN": 0.04}, {"member": "7.5 Å into the Si from interface 1, the (001) interface of Si₀.₅Ge₀.₅ under Si (at Si178, which was bonded to four Si)", "HSE06": 0.23, "HISS": 0.35, "TASK": 0.13, "r²SCAN": 0.05}], "agreement": {"margin": 0.05, "HISS against HSE06": {"on_each_member's_sign": {"agree": 10, "disagree": 0}, "on_each_pair's_order": {"agree": 29, "disagree": 0, "too_close_to_tell": 16}, "mean_difference": 0.144, "mean_absolute_difference_as_percent_of_the_mean_size": 49.3, "mean_absolute_difference_in_changes_between_members_as_percent_of_their_mean_size": 9.2}, "TASK against HSE06": {"on_each_member's_sign": {"agree": 10, "disagree": 0}, "on_each_pair's_order": {"agree": 28, "disagree": 0, "too_close_to_tell": 17}, "mean_difference": -0.114, "mean_absolute_difference_as_percent_of_the_mean_size": 39.0, "mean_absolute_difference_in_changes_between_members_as_percent_of_their_mean_size": 17.0}, "r²SCAN against HSE06": {"on_each_member's_sign": {"agree": 6, "disagree": 0, "too_close_to_tell": 4}, "on_each_pair's_order": {"agree": 29, "disagree": 0, "too_close_to_tell": 16}, "mean_difference": -0.196, "mean_absolute_difference_as_percent_of_the_mean_size": 67.1, "mean_absolute_difference_in_changes_between_members_as_percent_of_their_mean_size": 11.4}}}, {"quantity": "the level −1/−2, in eV over the valence edge of Si₀.₅Ge₀.₅", "methods_and_checks": ["Plane-wave PAW DFT, with waves that fade out about a cutoff of 510 eV and end at 561, the one k-point (¼, ¼, ¼) and 0.01 eV of Gaussian smearing. The meta-GGA r²SCAN and the screened hybrid HSE06 each relaxed all the atoms, at a fixed lattice. Each cell is a periodic stack of 200 to 350 atoms or so, and a charge's images are corrected for in a model of layered dielectrics. Each charge has the lowest form that a search found near that site with the charge kept at the defect. Where a level lies outside the stack's gap, one of its charges is only metastable, and may lie several eV over a form that gives its carrier to the bands. A layer's band edges are calculated apart, in the same functional on a k-mesh, and lined up by the potential at its inner atoms. They are the bulk material's, and lack a thin layer's confinement, though a monolayer's are those of the lone sheet. A crystal's have r²SCAN's shift from spin–orbit coupling, which nothing else has, and a glass's lie in the tails of its bands. Against 10 measured levels of dangling bonds at Si and SiC under SiO₂, HSE06 was 0.58 eV off on average (28% of the gap). That failed our check, as it did no better between like cases than predicting no change. On Si its +1/0 levels were on average 0.31 eV too low (28%), and its 0/−1 levels 0.13 eV too high (12%). On SiC those of a C adatom over a second-layer C, which may not be the measured centre, were 2.01 eV too high (62%). Against 46 measured levels of main-group defects in bulk crystals, placed in the middle of such stacks' channels, HSE06 gave a value for 43, and was 0.13 eV off on average (7% of the gap). That missed our marks, but beat predicting no change between like cases. Against 24 measured levels of transition metals placed likewise, HSE06 was 0.18 eV off on average (13% of the gap). That passed our check. Against 7 measured valence offsets of heterojunctions, HSE06 was 0.12 eV off on average (23% of their size). That missed our marks, but beat predicting no change between like cases. HSE06's isotropic hyperfine couplings were a median of 22% from 9 measured ones. That missed our marks, but beat predicting no change between like cases."], "members": [{"member": "7.7 Å into the Si₀.₅Ge₀.₅ from interface 1, the (001) interface of Si₀.₅Ge₀.₅ under Si (at Si66, which was bonded to two Ge and two Si)", "HSE06": 0.65, "HISS": 0.96, "TASK": 0.55, "r²SCAN": 0.41}, {"member": "4.9 Å into the Si₀.₅Ge₀.₅ from interface 1, the (001) interface of Si₀.₅Ge₀.₅ under Si (at Si83, which was bonded to two Ge and two Si)", "HSE06": 0.6, "HISS": 0.85, "TASK": 0.51, "r²SCAN": 0.39}, {"member": "3.5 Å into the Si₀.₅Ge₀.₅ from interface 1, the (001) interface of Si₀.₅Ge₀.₅ under Si (at Si94, which was bonded to two Ge and two Si)", "HSE06": 0.51, "HISS": 0.79, "TASK": 0.27, "r²SCAN": 0.27}, {"member": "2.1 Å into the Si₀.₅Ge₀.₅ from interface 1, the (001) interface of Si₀.₅Ge₀.₅ under Si (at Si104, which was bonded to two Ge and two Si)", "note": "In r²SCAN charge 0 lies 0.11 eV lower, by its relaxation alone, once the defect has moved to a site nearby, which isn't counted here.", "HSE06": 0.42, "HISS": 0.71, "TASK": 0.22, "r²SCAN": 0.21}, {"member": "0.7 Å into the Si₀.₅Ge₀.₅ from interface 1, the (001) interface of Si₀.₅Ge₀.₅ under Si (at Si113, which was bonded to two Ge and two Si)", "HSE06": 0.55, "HISS": 0.81, "TASK": 0.43, "r²SCAN": 0.34}, {"member": "0.7 Å into the Si from interface 1, the (001) interface of Si₀.₅Ge₀.₅ under Si (at Si123, which was bonded to three Si and one Ge)", "note": "In HSE06's charge −1 every held start rebonded, so that the defect left the site at which it was made, or spread into the glass. A level to a charge that stayed includes that rearrangement, which needn't be undone when the carrier returns. In r²SCAN charge 0 lies 0.50 eV lower, by its relaxation alone, once the defect has moved to a site nearby, which isn't counted here. In HSE06's charge −2 a neighbouring Si has moved into the vacant site and left its own, which makes another defect. So a level between such a charge and another joins two different defects.", "HSE06": 0.52, "HISS": 0.79, "TASK": 0.41, "r²SCAN": 0.32}, {"member": "2.0 Å into the Si from interface 1, the (001) interface of Si₀.₅Ge₀.₅ under Si (at Si134, which was bonded to four Si)", "note": "In HSE06 these two charges are never the lowest together. In r²SCAN charge +2 lies 0.34 eV lower, by its relaxation alone, once the defect has moved to a site nearby, which isn't counted here. In r²SCAN charge +1 lies 0.32 eV lower, by its relaxation alone, once the defect has moved to a site nearby, which isn't counted here. In r²SCAN charge 0 lies 0.32 eV lower, by its relaxation alone, once the defect has moved to a site nearby, which isn't counted here. In r²SCAN charge −1 lies 0.83 eV lower, by its relaxation alone, once the defect has moved to a site nearby, which isn't counted here.", "HSE06": 0.19, "HISS": 0.52, "TASK": 0.06, "r²SCAN": 0.01}, {"member": "3.4 Å into the Si from interface 1, the (001) interface of Si₀.₅Ge₀.₅ under Si (at Si143, which was bonded to four Si)", "note": "In HSE06's charge −1 a neighbouring Si has moved into the vacant site and left its own, which makes another defect. So a level between such a charge and another joins two different defects.", "HSE06": 0.34, "HISS": 0.63, "TASK": 0.19, "r²SCAN": 0.16}, {"member": "4.8 Å into the Si from interface 1, the (001) interface of Si₀.₅Ge₀.₅ under Si (at Si153, which was bonded to four Si)", "note": "In r²SCAN charge +2 lies 0.10 eV lower, by its relaxation alone, once the defect has moved to a site nearby, which isn't counted here.", "HSE06": 0.32, "HISS": 0.62, "TASK": 0.18, "r²SCAN": 0.14}, {"member": "7.5 Å into the Si from interface 1, the (001) interface of Si₀.₅Ge₀.₅ under Si (at Si178, which was bonded to four Si)", "HSE06": 0.36, "HISS": 0.67, "TASK": 0.18, "r²SCAN": 0.17}], "agreement": {"margin": 0.05, "HISS against HSE06": {"on_each_member's_sign": {"agree": 10, "disagree": 0}, "on_each_pair's_order": {"agree": 36, "disagree": 0, "too_close_to_tell": 9}, "mean_difference": 0.289, "mean_absolute_difference_as_percent_of_the_mean_size": 64.8, "mean_absolute_difference_in_changes_between_members_as_percent_of_their_mean_size": 17.2}, "TASK against HSE06": {"on_each_member's_sign": {"agree": 10, "disagree": 0}, "on_each_pair's_order": {"agree": 33, "disagree": 0, "too_close_to_tell": 12}, "mean_difference": -0.146, "mean_absolute_difference_as_percent_of_the_mean_size": 32.7, "mean_absolute_difference_in_changes_between_members_as_percent_of_their_mean_size": 32.4}, "r²SCAN against HSE06": {"on_each_member's_sign": {"agree": 9, "disagree": 0, "too_close_to_tell": 1}, "on_each_pair's_order": {"agree": 35, "disagree": 0, "too_close_to_tell": 10}, "mean_difference": -0.204, "mean_absolute_difference_as_percent_of_the_mean_size": 45.7, "mean_absolute_difference_in_changes_between_members_as_percent_of_their_mean_size": 15.3}}}, {"quantity": "the formation energy of charge 0, in eV, with atoms exchanged with their elements", "methods_and_checks": ["Plane-wave PAW DFT, with waves that fade out about a cutoff of 510 eV and end at 561, the one k-point (¼, ¼, ¼) and 0.01 eV of Gaussian smearing. The meta-GGA r²SCAN and the screened hybrid HSE06 each relaxed all the atoms, at a fixed lattice. Each cell is a periodic stack of 200 to 350 atoms or so, and a charge's images are corrected for in a model of layered dielectrics. Each charge has the lowest form that a search found near that site with the charge kept at the defect. Where a level lies outside the stack's gap, one of its charges is only metastable, and may lie several eV over a form that gives its carrier to the bands. A layer's band edges are calculated apart, in the same functional on a k-mesh, and lined up by the potential at its inner atoms. They are the bulk material's, and lack a thin layer's confinement, though a monolayer's are those of the lone sheet. A crystal's have r²SCAN's shift from spin–orbit coupling, which nothing else has, and a glass's lie in the tails of its bands. Against 10 measured levels of dangling bonds at Si and SiC under SiO₂, HSE06 was 0.58 eV off on average (28% of the gap). That failed our check, as it did no better between like cases than predicting no change. On Si its +1/0 levels were on average 0.31 eV too low (28%), and its 0/−1 levels 0.13 eV too high (12%). On SiC those of a C adatom over a second-layer C, which may not be the measured centre, were 2.01 eV too high (62%). Against 46 measured levels of main-group defects in bulk crystals, placed in the middle of such stacks' channels, HSE06 gave a value for 43, and was 0.13 eV off on average (7% of the gap). That missed our marks, but beat predicting no change between like cases. Against 24 measured levels of transition metals placed likewise, HSE06 was 0.18 eV off on average (13% of the gap). That passed our check. Against 7 measured valence offsets of heterojunctions, HSE06 was 0.12 eV off on average (23% of their size). That missed our marks, but beat predicting no change between like cases. HSE06's isotropic hyperfine couplings were a median of 22% from 9 measured ones. That missed our marks, but beat predicting no change between like cases."], "members": [{"member": "7.7 Å into the Si₀.₅Ge₀.₅ from interface 1, the (001) interface of Si₀.₅Ge₀.₅ under Si (at Si66, which was bonded to two Ge and two Si)", "HSE06": 3.03, "HISS": 3.7, "r²SCAN": 2.92}, {"member": "4.9 Å into the Si₀.₅Ge₀.₅ from interface 1, the (001) interface of Si₀.₅Ge₀.₅ under Si (at Si83, which was bonded to two Ge and two Si)", "HSE06": 3.01, "HISS": 3.69, "r²SCAN": 2.9}, {"member": "3.5 Å into the Si₀.₅Ge₀.₅ from interface 1, the (001) interface of Si₀.₅Ge₀.₅ under Si (at Si94, which was bonded to two Ge and two Si)", "HSE06": 3.19, "HISS": 3.86, "r²SCAN": 3.06}, {"member": "2.1 Å into the Si₀.₅Ge₀.₅ from interface 1, the (001) interface of Si₀.₅Ge₀.₅ under Si (at Si104, which was bonded to two Ge and two Si)", "note": "In r²SCAN charge 0 lies 0.11 eV lower, by its relaxation alone, once the defect has moved to a site nearby, which isn't counted here.", "HSE06": 3.32, "HISS": 3.99, "r²SCAN": 3.17}, {"member": "0.7 Å into the Si₀.₅Ge₀.₅ from interface 1, the (001) interface of Si₀.₅Ge₀.₅ under Si (at Si113, which was bonded to two Ge and two Si)", "HSE06": 3.29, "HISS": 3.93, "r²SCAN": 3.15}, {"member": "0.7 Å into the Si from interface 1, the (001) interface of Si₀.₅Ge₀.₅ under Si (at Si123, which was bonded to three Si and one Ge)", "note": "In HSE06's charge −1 every held start rebonded, so that the defect left the site at which it was made, or spread into the glass. A level to a charge that stayed includes that rearrangement, which needn't be undone when the carrier returns. In r²SCAN charge 0 lies 0.50 eV lower, by its relaxation alone, once the defect has moved to a site nearby, which isn't counted here. In HSE06's charge −2 a neighbouring Si has moved into the vacant site and left its own, which makes another defect. So a level between such a charge and another joins two different defects.", "HSE06": 3.84, "HISS": 4.47, "r²SCAN": 3.64}, {"member": "2.0 Å into the Si from interface 1, the (001) interface of Si₀.₅Ge₀.₅ under Si (at Si134, which was bonded to four Si)", "note": "In r²SCAN charge +2 lies 0.34 eV lower, by its relaxation alone, once the defect has moved to a site nearby, which isn't counted here. In r²SCAN charge +1 lies 0.32 eV lower, by its relaxation alone, once the defect has moved to a site nearby, which isn't counted here. In r²SCAN charge 0 lies 0.32 eV lower, by its relaxation alone, once the defect has moved to a site nearby, which isn't counted here. In r²SCAN charge −1 lies 0.83 eV lower, by its relaxation alone, once the defect has moved to a site nearby, which isn't counted here.", "HSE06": 4.18, "HISS": 4.79, "r²SCAN": 3.96}, {"member": "3.4 Å into the Si from interface 1, the (001) interface of Si₀.₅Ge₀.₅ under Si (at Si143, which was bonded to four Si)", "note": "In HSE06's charge −1 a neighbouring Si has moved into the vacant site and left its own, which makes another defect. So a level between such a charge and another joins two different defects.", "HSE06": 4.15, "HISS": 4.79, "r²SCAN": 3.97}, {"member": "4.8 Å into the Si from interface 1, the (001) interface of Si₀.₅Ge₀.₅ under Si (at Si153, which was bonded to four Si)", "note": "In r²SCAN charge +2 lies 0.10 eV lower, by its relaxation alone, once the defect has moved to a site nearby, which isn't counted here.", "HSE06": 4.22, "HISS": 4.87, "r²SCAN": 4.02}, {"member": "7.5 Å into the Si from interface 1, the (001) interface of Si₀.₅Ge₀.₅ under Si (at Si178, which was bonded to four Si)", "HSE06": 4.19, "HISS": 4.83, "r²SCAN": 3.99}], "agreement": {"margin": 0.05, "all methods": {"on_each_member's_sign": {"agree": 10, "disagree": 0}, "on_each_pair's_order": {"agree": 37, "disagree": 0, "too_close_to_tell": 8}}, "HISS against HSE06": {"on_each_member's_sign": {"agree": 10, "disagree": 0}, "on_each_pair's_order": {"agree": 38, "disagree": 0, "too_close_to_tell": 7}, "mean_difference": 0.65, "mean_absolute_difference_as_percent_of_the_mean_size": 17.8, "mean_absolute_difference_in_changes_between_members_as_percent_of_their_mean_size": 4.3}, "r²SCAN against HSE06": {"on_each_member's_sign": {"agree": 10, "disagree": 0}, "on_each_pair's_order": {"agree": 37, "disagree": 0, "too_close_to_tell": 8}, "mean_difference": -0.164, "mean_absolute_difference_as_percent_of_the_mean_size": 4.5, "mean_absolute_difference_in_changes_between_members_as_percent_of_their_mean_size": 8.1}}}, {"quantity": "the formation energy of charge −1, in eV, with atoms exchanged with their elements and the Fermi level at the valence edge of Si₀.₅Ge₀.₅", "methods_and_checks": ["Plane-wave PAW DFT, with waves that fade out about a cutoff of 510 eV and end at 561, the one k-point (¼, ¼, ¼) and 0.01 eV of Gaussian smearing. The meta-GGA r²SCAN and the screened hybrid HSE06 each relaxed all the atoms, at a fixed lattice. Each cell is a periodic stack of 200 to 350 atoms or so, and a charge's images are corrected for in a model of layered dielectrics. Each charge has the lowest form that a search found near that site with the charge kept at the defect. Where a level lies outside the stack's gap, one of its charges is only metastable, and may lie several eV over a form that gives its carrier to the bands. A layer's band edges are calculated apart, in the same functional on a k-mesh, and lined up by the potential at its inner atoms. They are the bulk material's, and lack a thin layer's confinement, though a monolayer's are those of the lone sheet. A crystal's have r²SCAN's shift from spin–orbit coupling, which nothing else has, and a glass's lie in the tails of its bands. Against 10 measured levels of dangling bonds at Si and SiC under SiO₂, HSE06 was 0.58 eV off on average (28% of the gap). That failed our check, as it did no better between like cases than predicting no change. On Si its +1/0 levels were on average 0.31 eV too low (28%), and its 0/−1 levels 0.13 eV too high (12%). On SiC those of a C adatom over a second-layer C, which may not be the measured centre, were 2.01 eV too high (62%). Against 46 measured levels of main-group defects in bulk crystals, placed in the middle of such stacks' channels, HSE06 gave a value for 43, and was 0.13 eV off on average (7% of the gap). That missed our marks, but beat predicting no change between like cases. Against 24 measured levels of transition metals placed likewise, HSE06 was 0.18 eV off on average (13% of the gap). That passed our check. Against 7 measured valence offsets of heterojunctions, HSE06 was 0.12 eV off on average (23% of their size). That missed our marks, but beat predicting no change between like cases. HSE06's isotropic hyperfine couplings were a median of 22% from 9 measured ones. That missed our marks, but beat predicting no change between like cases."], "members": [{"member": "7.7 Å into the Si₀.₅Ge₀.₅ from interface 1, the (001) interface of Si₀.₅Ge₀.₅ under Si (at Si66, which was bonded to two Ge and two Si)", "HSE06": 3.43, "HISS": 4.24, "r²SCAN": 3.1}, {"member": "4.9 Å into the Si₀.₅Ge₀.₅ from interface 1, the (001) interface of Si₀.₅Ge₀.₅ under Si (at Si83, which was bonded to two Ge and two Si)", "HSE06": 3.37, "HISS": 4.21, "r²SCAN": 3.04}, {"member": "3.5 Å into the Si₀.₅Ge₀.₅ from interface 1, the (001) interface of Si₀.₅Ge₀.₅ under Si (at Si94, which was bonded to two Ge and two Si)", "HSE06": 3.56, "HISS": 4.37, "r²SCAN": 3.22}, {"member": "2.1 Å into the Si₀.₅Ge₀.₅ from interface 1, the (001) interface of Si₀.₅Ge₀.₅ under Si (at Si104, which was bonded to two Ge and two Si)", "note": "In r²SCAN charge 0 lies 0.11 eV lower, by its relaxation alone, once the defect has moved to a site nearby, which isn't counted here.", "HSE06": 3.64, "HISS": 4.45, "r²SCAN": 3.28}, {"member": "0.7 Å into the Si₀.₅Ge₀.₅ from interface 1, the (001) interface of Si₀.₅Ge₀.₅ under Si (at Si113, which was bonded to two Ge and two Si)", "HSE06": 3.56, "HISS": 4.36, "r²SCAN": 3.21}, {"member": "0.7 Å into the Si from interface 1, the (001) interface of Si₀.₅Ge₀.₅ under Si (at Si123, which was bonded to three Si and one Ge)", "note": "In HSE06's charge −1 every held start rebonded, so that the defect left the site at which it was made, or spread into the glass. A level to a charge that stayed includes that rearrangement, which needn't be undone when the carrier returns. In r²SCAN charge 0 lies 0.50 eV lower, by its relaxation alone, once the defect has moved to a site nearby, which isn't counted here. In HSE06's charge −2 a neighbouring Si has moved into the vacant site and left its own, which makes another defect. So a level between such a charge and another joins two different defects.", "HSE06": 3.55, "HISS": 4.35, "r²SCAN": 3.2}, {"member": "2.0 Å into the Si from interface 1, the (001) interface of Si₀.₅Ge₀.₅ under Si (at Si134, which was bonded to four Si)", "note": "In r²SCAN charge +2 lies 0.34 eV lower, by its relaxation alone, once the defect has moved to a site nearby, which isn't counted here. In r²SCAN charge +1 lies 0.32 eV lower, by its relaxation alone, once the defect has moved to a site nearby, which isn't counted here. In r²SCAN charge 0 lies 0.32 eV lower, by its relaxation alone, once the defect has moved to a site nearby, which isn't counted here. In r²SCAN charge −1 lies 0.83 eV lower, by its relaxation alone, once the defect has moved to a site nearby, which isn't counted here.", "HSE06": 4.41, "HISS": 5.16, "r²SCAN": 4.01}, {"member": "3.4 Å into the Si from interface 1, the (001) interface of Si₀.₅Ge₀.₅ under Si (at Si143, which was bonded to four Si)", "note": "In HSE06's charge −1 a neighbouring Si has moved into the vacant site and left its own, which makes another defect. So a level between such a charge and another joins two different defects.", "HSE06": 4.37, "HISS": 5.16, "r²SCAN": 3.99}, {"member": "4.8 Å into the Si from interface 1, the (001) interface of Si₀.₅Ge₀.₅ under Si (at Si153, which was bonded to four Si)", "note": "In r²SCAN charge +2 lies 0.10 eV lower, by its relaxation alone, once the defect has moved to a site nearby, which isn't counted here.", "HSE06": 4.45, "HISS": 5.23, "r²SCAN": 4.06}, {"member": "7.5 Å into the Si from interface 1, the (001) interface of Si₀.₅Ge₀.₅ under Si (at Si178, which was bonded to four Si)", "HSE06": 4.41, "HISS": 5.18, "r²SCAN": 4.04}], "agreement": {"margin": 0.05, "all methods": {"on_each_member's_sign": {"agree": 10, "disagree": 0}, "on_each_pair's_order": {"agree": 36, "disagree": 0, "too_close_to_tell": 9}}, "HISS against HSE06": {"on_each_member's_sign": {"agree": 10, "disagree": 0}, "on_each_pair's_order": {"agree": 36, "disagree": 0, "too_close_to_tell": 9}, "mean_difference": 0.796, "mean_absolute_difference_as_percent_of_the_mean_size": 20.5, "mean_absolute_difference_in_changes_between_members_as_percent_of_their_mean_size": 5.6}, "r²SCAN against HSE06": {"on_each_member's_sign": {"agree": 10, "disagree": 0}, "on_each_pair's_order": {"agree": 37, "disagree": 0, "too_close_to_tell": 8}, "mean_difference": -0.36, "mean_absolute_difference_as_percent_of_the_mean_size": 9.3, "mean_absolute_difference_in_changes_between_members_as_percent_of_their_mean_size": 5.6}}}, {"quantity": "the formation energy of charge −2, in eV, with atoms exchanged with their elements and the Fermi level at the valence edge of Si₀.₅Ge₀.₅", "methods_and_checks": ["Plane-wave PAW DFT, with waves that fade out about a cutoff of 510 eV and end at 561, the one k-point (¼, ¼, ¼) and 0.01 eV of Gaussian smearing. The meta-GGA r²SCAN and the screened hybrid HSE06 each relaxed all the atoms, at a fixed lattice. Each cell is a periodic stack of 200 to 350 atoms or so, and a charge's images are corrected for in a model of layered dielectrics. Each charge has the lowest form that a search found near that site with the charge kept at the defect. Where a level lies outside the stack's gap, one of its charges is only metastable, and may lie several eV over a form that gives its carrier to the bands. A layer's band edges are calculated apart, in the same functional on a k-mesh, and lined up by the potential at its inner atoms. They are the bulk material's, and lack a thin layer's confinement, though a monolayer's are those of the lone sheet. A crystal's have r²SCAN's shift from spin–orbit coupling, which nothing else has, and a glass's lie in the tails of its bands. Against 10 measured levels of dangling bonds at Si and SiC under SiO₂, HSE06 was 0.58 eV off on average (28% of the gap). That failed our check, as it did no better between like cases than predicting no change. On Si its +1/0 levels were on average 0.31 eV too low (28%), and its 0/−1 levels 0.13 eV too high (12%). On SiC those of a C adatom over a second-layer C, which may not be the measured centre, were 2.01 eV too high (62%). Against 46 measured levels of main-group defects in bulk crystals, placed in the middle of such stacks' channels, HSE06 gave a value for 43, and was 0.13 eV off on average (7% of the gap). That missed our marks, but beat predicting no change between like cases. Against 24 measured levels of transition metals placed likewise, HSE06 was 0.18 eV off on average (13% of the gap). That passed our check. Against 7 measured valence offsets of heterojunctions, HSE06 was 0.12 eV off on average (23% of their size). That missed our marks, but beat predicting no change between like cases. HSE06's isotropic hyperfine couplings were a median of 22% from 9 measured ones. That missed our marks, but beat predicting no change between like cases."], "members": [{"member": "7.7 Å into the Si₀.₅Ge₀.₅ from interface 1, the (001) interface of Si₀.₅Ge₀.₅ under Si (at Si66, which was bonded to two Ge and two Si)", "HSE06": 4.08, "HISS": 5.2, "r²SCAN": 3.51}, {"member": "4.9 Å into the Si₀.₅Ge₀.₅ from interface 1, the (001) interface of Si₀.₅Ge₀.₅ under Si (at Si83, which was bonded to two Ge and two Si)", "HSE06": 3.97, "HISS": 5.06, "r²SCAN": 3.43}, {"member": "3.5 Å into the Si₀.₅Ge₀.₅ from interface 1, the (001) interface of Si₀.₅Ge₀.₅ under Si (at Si94, which was bonded to two Ge and two Si)", "HSE06": 4.07, "HISS": 5.16, "r²SCAN": 3.49}, {"member": "2.1 Å into the Si₀.₅Ge₀.₅ from interface 1, the (001) interface of Si₀.₅Ge₀.₅ under Si (at Si104, which was bonded to two Ge and two Si)", "note": "In r²SCAN charge 0 lies 0.11 eV lower, by its relaxation alone, once the defect has moved to a site nearby, which isn't counted here.", "HSE06": 4.06, "HISS": 5.16, "r²SCAN": 3.48}, {"member": "0.7 Å into the Si₀.₅Ge₀.₅ from interface 1, the (001) interface of Si₀.₅Ge₀.₅ under Si (at Si113, which was bonded to two Ge and two Si)", "HSE06": 4.11, "HISS": 5.18, "r²SCAN": 3.55}, {"member": "0.7 Å into the Si from interface 1, the (001) interface of Si₀.₅Ge₀.₅ under Si (at Si123, which was bonded to three Si and one Ge)", "note": "In HSE06's charge −1 every held start rebonded, so that the defect left the site at which it was made, or spread into the glass. A level to a charge that stayed includes that rearrangement, which needn't be undone when the carrier returns. In r²SCAN charge 0 lies 0.50 eV lower, by its relaxation alone, once the defect has moved to a site nearby, which isn't counted here. In HSE06's charge −2 a neighbouring Si has moved into the vacant site and left its own, which makes another defect. So a level between such a charge and another joins two different defects.", "HSE06": 4.07, "HISS": 5.13, "r²SCAN": 3.52}, {"member": "2.0 Å into the Si from interface 1, the (001) interface of Si₀.₅Ge₀.₅ under Si (at Si134, which was bonded to four Si)", "note": "In r²SCAN charge +2 lies 0.34 eV lower, by its relaxation alone, once the defect has moved to a site nearby, which isn't counted here. In r²SCAN charge +1 lies 0.32 eV lower, by its relaxation alone, once the defect has moved to a site nearby, which isn't counted here. In r²SCAN charge 0 lies 0.32 eV lower, by its relaxation alone, once the defect has moved to a site nearby, which isn't counted here. In r²SCAN charge −1 lies 0.83 eV lower, by its relaxation alone, once the defect has moved to a site nearby, which isn't counted here.", "HSE06": 4.6, "HISS": 5.67, "r²SCAN": 4.02}, {"member": "3.4 Å into the Si from interface 1, the (001) interface of Si₀.₅Ge₀.₅ under Si (at Si143, which was bonded to four Si)", "note": "In HSE06's charge −1 a neighbouring Si has moved into the vacant site and left its own, which makes another defect. So a level between such a charge and another joins two different defects.", "HSE06": 4.71, "HISS": 5.8, "r²SCAN": 4.14}, {"member": "4.8 Å into the Si from interface 1, the (001) interface of Si₀.₅Ge₀.₅ under Si (at Si153, which was bonded to four Si)", "note": "In r²SCAN charge +2 lies 0.10 eV lower, by its relaxation alone, once the defect has moved to a site nearby, which isn't counted here.", "HSE06": 4.77, "HISS": 5.85, "r²SCAN": 4.2}, {"member": "7.5 Å into the Si from interface 1, the (001) interface of Si₀.₅Ge₀.₅ under Si (at Si178, which was bonded to four Si)", "HSE06": 4.78, "HISS": 5.85, "r²SCAN": 4.2}], "agreement": {"margin": 0.05, "all methods": {"on_each_member's_sign": {"agree": 10, "disagree": 0}, "on_each_pair's_order": {"agree": 31, "disagree": 0, "too_close_to_tell": 14}}, "HISS against HSE06": {"on_each_member's_sign": {"agree": 10, "disagree": 0}, "on_each_pair's_order": {"agree": 32, "disagree": 0, "too_close_to_tell": 13}, "mean_difference": 1.08, "mean_absolute_difference_as_percent_of_the_mean_size": 25.1, "mean_absolute_difference_in_changes_between_members_as_percent_of_their_mean_size": 5.4}, "r²SCAN against HSE06": {"on_each_member's_sign": {"agree": 10, "disagree": 0}, "on_each_pair's_order": {"agree": 33, "disagree": 0, "too_close_to_tell": 12}, "mean_difference": -0.568, "mean_absolute_difference_as_percent_of_the_mean_size": 13.1, "mean_absolute_difference_in_changes_between_members_as_percent_of_their_mean_size": 4.1}}}, {"quantity": "the level +2/+1, in eV over the valence edge of Si₀.₅Ge₀.₅", "methods_and_checks": ["Plane-wave PAW DFT, with waves that fade out about a cutoff of 510 eV and end at 561, the one k-point (¼, ¼, ¼) and 0.01 eV of Gaussian smearing. The meta-GGA r²SCAN and the screened hybrid HSE06 each relaxed all the atoms, at a fixed lattice. Each cell is a periodic stack of 200 to 350 atoms or so, and a charge's images are corrected for in a model of layered dielectrics. Each charge has the lowest form that a search found near that site with the charge kept at the defect. Where a level lies outside the stack's gap, one of its charges is only metastable, and may lie several eV over a form that gives its carrier to the bands. A layer's band edges are calculated apart, in the same functional on a k-mesh, and lined up by the potential at its inner atoms. They are the bulk material's, and lack a thin layer's confinement, though a monolayer's are those of the lone sheet. A crystal's have r²SCAN's shift from spin–orbit coupling, which nothing else has, and a glass's lie in the tails of its bands. Against 10 measured levels of dangling bonds at Si and SiC under SiO₂, HSE06 was 0.58 eV off on average (28% of the gap). That failed our check, as it did no better between like cases than predicting no change. On Si its +1/0 levels were on average 0.31 eV too low (28%), and its 0/−1 levels 0.13 eV too high (12%). On SiC those of a C adatom over a second-layer C, which may not be the measured centre, were 2.01 eV too high (62%). Against 46 measured levels of main-group defects in bulk crystals, placed in the middle of such stacks' channels, HSE06 gave a value for 43, and was 0.13 eV off on average (7% of the gap). That missed our marks, but beat predicting no change between like cases. Against 24 measured levels of transition metals placed likewise, HSE06 was 0.18 eV off on average (13% of the gap). That passed our check. Against 7 measured valence offsets of heterojunctions, HSE06 was 0.12 eV off on average (23% of their size). That missed our marks, but beat predicting no change between like cases. HSE06's isotropic hyperfine couplings were a median of 22% from 9 measured ones. That missed our marks, but beat predicting no change between like cases."], "members": [{"member": "0.7 Å into the Si from interface 1, the (001) interface of Si₀.₅Ge₀.₅ under Si (at Si123, which was bonded to three Si and one Ge)", "note": "In HSE06's charge −1 every held start rebonded, so that the defect left the site at which it was made, or spread into the glass. A level to a charge that stayed includes that rearrangement, which needn't be undone when the carrier returns. In r²SCAN charge 0 lies 0.50 eV lower, by its relaxation alone, once the defect has moved to a site nearby, which isn't counted here. In HSE06's charge −2 a neighbouring Si has moved into the vacant site and left its own, which makes another defect. So a level between such a charge and another joins two different defects.", "HSE06": -0.41, "HISS": -0.35, "TASK": -0.5, "r²SCAN": -0.45}, {"member": "2.0 Å into the Si from interface 1, the (001) interface of Si₀.₅Ge₀.₅ under Si (at Si134, which was bonded to four Si)", "note": "In r²SCAN charge +2 lies 0.34 eV lower, by its relaxation alone, once the defect has moved to a site nearby, which isn't counted here. In r²SCAN charge +1 lies 0.32 eV lower, by its relaxation alone, once the defect has moved to a site nearby, which isn't counted here. In r²SCAN charge 0 lies 0.32 eV lower, by its relaxation alone, once the defect has moved to a site nearby, which isn't counted here. In r²SCAN charge −1 lies 0.83 eV lower, by its relaxation alone, once the defect has moved to a site nearby, which isn't counted here.", "HSE06": -0.42, "HISS": -0.37, "TASK": -0.52, "r²SCAN": -0.46}, {"member": "3.4 Å into the Si from interface 1, the (001) interface of Si₀.₅Ge₀.₅ under Si (at Si143, which was bonded to four Si)", "note": "In HSE06's charge −1 a neighbouring Si has moved into the vacant site and left its own, which makes another defect. So a level between such a charge and another joins two different defects.", "HSE06": -0.41, "HISS": -0.34, "TASK": -0.49, "r²SCAN": -0.45}, {"member": "4.8 Å into the Si from interface 1, the (001) interface of Si₀.₅Ge₀.₅ under Si (at Si153, which was bonded to four Si)", "note": "In r²SCAN charge +2 lies 0.10 eV lower, by its relaxation alone, once the defect has moved to a site nearby, which isn't counted here.", "HSE06": -0.39, "HISS": -0.33, "TASK": -0.5, "r²SCAN": -0.45}, {"member": "7.5 Å into the Si from interface 1, the (001) interface of Si₀.₅Ge₀.₅ under Si (at Si178, which was bonded to four Si)", "HSE06": -0.41, "HISS": -0.34, "TASK": -0.51, "r²SCAN": -0.45}], "agreement": {"margin": 0.05, "HISS against HSE06": {"on_each_member's_sign": {"agree": 5, "disagree": 0}, "on_each_pair's_order": {"agree": 0, "disagree": 0, "too_close_to_tell": 10}, "mean_difference": 0.062, "mean_absolute_difference_as_percent_of_the_mean_size": 15.2, "mean_absolute_difference_in_changes_between_members_as_percent_of_their_mean_size": null}, "TASK against HSE06": {"on_each_member's_sign": {"agree": 5, "disagree": 0}, "on_each_pair's_order": {"agree": 0, "disagree": 0, "too_close_to_tell": 10}, "mean_difference": -0.096, "mean_absolute_difference_as_percent_of_the_mean_size": 23.5, "mean_absolute_difference_in_changes_between_members_as_percent_of_their_mean_size": null}, "r²SCAN against HSE06": {"on_each_member's_sign": {"agree": 5, "disagree": 0}, "on_each_pair's_order": {"agree": 0, "disagree": 0, "too_close_to_tell": 10}, "mean_difference": -0.044, "mean_absolute_difference_as_percent_of_the_mean_size": 10.8, "mean_absolute_difference_in_changes_between_members_as_percent_of_their_mean_size": null}}}, {"quantity": "the level +1/0, in eV over the valence edge of Si₀.₅Ge₀.₅", "methods_and_checks": ["Plane-wave PAW DFT, with waves that fade out about a cutoff of 510 eV and end at 561, the one k-point (¼, ¼, ¼) and 0.01 eV of Gaussian smearing. The meta-GGA r²SCAN and the screened hybrid HSE06 each relaxed all the atoms, at a fixed lattice. Each cell is a periodic stack of 200 to 350 atoms or so, and a charge's images are corrected for in a model of layered dielectrics. Each charge has the lowest form that a search found near that site with the charge kept at the defect. Where a level lies outside the stack's gap, one of its charges is only metastable, and may lie several eV over a form that gives its carrier to the bands. A layer's band edges are calculated apart, in the same functional on a k-mesh, and lined up by the potential at its inner atoms. They are the bulk material's, and lack a thin layer's confinement, though a monolayer's are those of the lone sheet. A crystal's have r²SCAN's shift from spin–orbit coupling, which nothing else has, and a glass's lie in the tails of its bands. Against 10 measured levels of dangling bonds at Si and SiC under SiO₂, HSE06 was 0.58 eV off on average (28% of the gap). That failed our check, as it did no better between like cases than predicting no change. On Si its +1/0 levels were on average 0.31 eV too low (28%), and its 0/−1 levels 0.13 eV too high (12%). On SiC those of a C adatom over a second-layer C, which may not be the measured centre, were 2.01 eV too high (62%). Against 46 measured levels of main-group defects in bulk crystals, placed in the middle of such stacks' channels, HSE06 gave a value for 43, and was 0.13 eV off on average (7% of the gap). That missed our marks, but beat predicting no change between like cases. Against 24 measured levels of transition metals placed likewise, HSE06 was 0.18 eV off on average (13% of the gap). That passed our check. Against 7 measured valence offsets of heterojunctions, HSE06 was 0.12 eV off on average (23% of their size). That missed our marks, but beat predicting no change between like cases. HSE06's isotropic hyperfine couplings were a median of 22% from 9 measured ones. That missed our marks, but beat predicting no change between like cases."], "members": [{"member": "0.7 Å into the Si from interface 1, the (001) interface of Si₀.₅Ge₀.₅ under Si (at Si123, which was bonded to three Si and one Ge)", "note": "In HSE06's charge −1 every held start rebonded, so that the defect left the site at which it was made, or spread into the glass. A level to a charge that stayed includes that rearrangement, which needn't be undone when the carrier returns. In r²SCAN charge 0 lies 0.50 eV lower, by its relaxation alone, once the defect has moved to a site nearby, which isn't counted here. In HSE06's charge −2 a neighbouring Si has moved into the vacant site and left its own, which makes another defect. So a level between such a charge and another joins two different defects.", "HSE06": -0.31, "HISS": -0.07, "TASK": -0.44, "r²SCAN": -0.35}, {"member": "2.0 Å into the Si from interface 1, the (001) interface of Si₀.₅Ge₀.₅ under Si (at Si134, which was bonded to four Si)", "note": "In r²SCAN charge +2 lies 0.34 eV lower, by its relaxation alone, once the defect has moved to a site nearby, which isn't counted here. In r²SCAN charge +1 lies 0.32 eV lower, by its relaxation alone, once the defect has moved to a site nearby, which isn't counted here. In r²SCAN charge 0 lies 0.32 eV lower, by its relaxation alone, once the defect has moved to a site nearby, which isn't counted here. In r²SCAN charge −1 lies 0.83 eV lower, by its relaxation alone, once the defect has moved to a site nearby, which isn't counted here.", "HSE06": -0.3, "HISS": -0.05, "TASK": -0.44, "r²SCAN": -0.34}, {"member": "3.4 Å into the Si from interface 1, the (001) interface of Si₀.₅Ge₀.₅ under Si (at Si143, which was bonded to four Si)", "note": "In HSE06's charge −1 a neighbouring Si has moved into the vacant site and left its own, which makes another defect. So a level between such a charge and another joins two different defects.", "HSE06": -0.31, "HISS": -0.04, "TASK": -0.38, "r²SCAN": -0.33}, {"member": "4.8 Å into the Si from interface 1, the (001) interface of Si₀.₅Ge₀.₅ under Si (at Si153, which was bonded to four Si)", "note": "In r²SCAN charge +2 lies 0.10 eV lower, by its relaxation alone, once the defect has moved to a site nearby, which isn't counted here.", "HSE06": -0.34, "HISS": -0.05, "TASK": -0.42, "r²SCAN": -0.36}, {"member": "7.5 Å into the Si from interface 1, the (001) interface of Si₀.₅Ge₀.₅ under Si (at Si178, which was bonded to four Si)", "HSE06": -0.36, "HISS": -0.08, "TASK": -0.45, "r²SCAN": -0.39}], "agreement": {"margin": 0.05, "HISS against HSE06": {"on_each_member's_sign": {"agree": 2, "disagree": 0, "too_close_to_tell": 3}, "on_each_pair's_order": {"agree": 0, "disagree": 0, "too_close_to_tell": 10}, "mean_difference": 0.266, "mean_absolute_difference_as_percent_of_the_mean_size": 82.1, "mean_absolute_difference_in_changes_between_members_as_percent_of_their_mean_size": null}, "TASK against HSE06": {"on_each_member's_sign": {"agree": 5, "disagree": 0}, "on_each_pair's_order": {"agree": 0, "disagree": 0, "too_close_to_tell": 10}, "mean_difference": -0.102, "mean_absolute_difference_as_percent_of_the_mean_size": 31.5, "mean_absolute_difference_in_changes_between_members_as_percent_of_their_mean_size": null}, "r²SCAN against HSE06": {"on_each_member's_sign": {"agree": 5, "disagree": 0}, "on_each_pair's_order": {"agree": 0, "disagree": 0, "too_close_to_tell": 10}, "mean_difference": -0.03, "mean_absolute_difference_as_percent_of_the_mean_size": 9.3, "mean_absolute_difference_in_changes_between_members_as_percent_of_their_mean_size": null}}}, {"quantity": "the formation energy of charge +2, in eV, with atoms exchanged with their elements and the Fermi level at the valence edge of Si₀.₅Ge₀.₅", "methods_and_checks": ["Plane-wave PAW DFT, with waves that fade out about a cutoff of 510 eV and end at 561, the one k-point (¼, ¼, ¼) and 0.01 eV of Gaussian smearing. The meta-GGA r²SCAN and the screened hybrid HSE06 each relaxed all the atoms, at a fixed lattice. Each cell is a periodic stack of 200 to 350 atoms or so, and a charge's images are corrected for in a model of layered dielectrics. Each charge has the lowest form that a search found near that site with the charge kept at the defect. Where a level lies outside the stack's gap, one of its charges is only metastable, and may lie several eV over a form that gives its carrier to the bands. A layer's band edges are calculated apart, in the same functional on a k-mesh, and lined up by the potential at its inner atoms. They are the bulk material's, and lack a thin layer's confinement, though a monolayer's are those of the lone sheet. A crystal's have r²SCAN's shift from spin–orbit coupling, which nothing else has, and a glass's lie in the tails of its bands. Against 10 measured levels of dangling bonds at Si and SiC under SiO₂, HSE06 was 0.58 eV off on average (28% of the gap). That failed our check, as it did no better between like cases than predicting no change. On Si its +1/0 levels were on average 0.31 eV too low (28%), and its 0/−1 levels 0.13 eV too high (12%). On SiC those of a C adatom over a second-layer C, which may not be the measured centre, were 2.01 eV too high (62%). Against 46 measured levels of main-group defects in bulk crystals, placed in the middle of such stacks' channels, HSE06 gave a value for 43, and was 0.13 eV off on average (7% of the gap). That missed our marks, but beat predicting no change between like cases. Against 24 measured levels of transition metals placed likewise, HSE06 was 0.18 eV off on average (13% of the gap). That passed our check. Against 7 measured valence offsets of heterojunctions, HSE06 was 0.12 eV off on average (23% of their size). That missed our marks, but beat predicting no change between like cases. HSE06's isotropic hyperfine couplings were a median of 22% from 9 measured ones. That missed our marks, but beat predicting no change between like cases."], "members": [{"member": "0.7 Å into the Si from interface 1, the (001) interface of Si₀.₅Ge₀.₅ under Si (at Si123, which was bonded to three Si and one Ge)", "note": "In HSE06's charge −1 every held start rebonded, so that the defect left the site at which it was made, or spread into the glass. A level to a charge that stayed includes that rearrangement, which needn't be undone when the carrier returns. In r²SCAN charge 0 lies 0.50 eV lower, by its relaxation alone, once the defect has moved to a site nearby, which isn't counted here. In HSE06's charge −2 a neighbouring Si has moved into the vacant site and left its own, which makes another defect. So a level between such a charge and another joins two different defects.", "HSE06": 4.55, "HISS": 4.9, "r²SCAN": 4.44}, {"member": "2.0 Å into the Si from interface 1, the (001) interface of Si₀.₅Ge₀.₅ under Si (at Si134, which was bonded to four Si)", "note": "In r²SCAN charge +2 lies 0.34 eV lower, by its relaxation alone, once the defect has moved to a site nearby, which isn't counted here. In r²SCAN charge +1 lies 0.32 eV lower, by its relaxation alone, once the defect has moved to a site nearby, which isn't counted here. In r²SCAN charge 0 lies 0.32 eV lower, by its relaxation alone, once the defect has moved to a site nearby, which isn't counted here. In r²SCAN charge −1 lies 0.83 eV lower, by its relaxation alone, once the defect has moved to a site nearby, which isn't counted here.", "HSE06": 4.9, "HISS": 5.21, "r²SCAN": 4.76}, {"member": "3.4 Å into the Si from interface 1, the (001) interface of Si₀.₅Ge₀.₅ under Si (at Si143, which was bonded to four Si)", "note": "In HSE06's charge −1 a neighbouring Si has moved into the vacant site and left its own, which makes another defect. So a level between such a charge and another joins two different defects.", "HSE06": 4.87, "HISS": 5.17, "r²SCAN": 4.75}, {"member": "4.8 Å into the Si from interface 1, the (001) interface of Si₀.₅Ge₀.₅ under Si (at Si153, which was bonded to four Si)", "note": "In r²SCAN charge +2 lies 0.10 eV lower, by its relaxation alone, once the defect has moved to a site nearby, which isn't counted here.", "HSE06": 4.95, "HISS": 5.24, "r²SCAN": 4.82}, {"member": "7.5 Å into the Si from interface 1, the (001) interface of Si₀.₅Ge₀.₅ under Si (at Si178, which was bonded to four Si)", "HSE06": 4.96, "HISS": 5.25, "r²SCAN": 4.83}], "agreement": {"margin": 0.05, "all methods": {"on_each_member's_sign": {"agree": 5, "disagree": 0}, "on_each_pair's_order": {"agree": 6, "disagree": 0, "too_close_to_tell": 4}}, "HISS against HSE06": {"on_each_member's_sign": {"agree": 5, "disagree": 0}, "on_each_pair's_order": {"agree": 6, "disagree": 0, "too_close_to_tell": 4}, "mean_difference": 0.308, "mean_absolute_difference_as_percent_of_the_mean_size": 6.4, "mean_absolute_difference_in_changes_between_members_as_percent_of_their_mean_size": 15.6}, "r²SCAN against HSE06": {"on_each_member's_sign": {"agree": 5, "disagree": 0}, "on_each_pair's_order": {"agree": 7, "disagree": 0, "too_close_to_tell": 3}, "mean_difference": -0.126, "mean_absolute_difference_as_percent_of_the_mean_size": 2.6, "mean_absolute_difference_in_changes_between_members_as_percent_of_their_mean_size": 7.8}}}, {"quantity": "the formation energy of charge +1, in eV, with atoms exchanged with their elements and the Fermi level at the valence edge of Si₀.₅Ge₀.₅", "methods_and_checks": ["Plane-wave PAW DFT, with waves that fade out about a cutoff of 510 eV and end at 561, the one k-point (¼, ¼, ¼) and 0.01 eV of Gaussian smearing. The meta-GGA r²SCAN and the screened hybrid HSE06 each relaxed all the atoms, at a fixed lattice. Each cell is a periodic stack of 200 to 350 atoms or so, and a charge's images are corrected for in a model of layered dielectrics. Each charge has the lowest form that a search found near that site with the charge kept at the defect. Where a level lies outside the stack's gap, one of its charges is only metastable, and may lie several eV over a form that gives its carrier to the bands. A layer's band edges are calculated apart, in the same functional on a k-mesh, and lined up by the potential at its inner atoms. They are the bulk material's, and lack a thin layer's confinement, though a monolayer's are those of the lone sheet. A crystal's have r²SCAN's shift from spin–orbit coupling, which nothing else has, and a glass's lie in the tails of its bands. Against 10 measured levels of dangling bonds at Si and SiC under SiO₂, HSE06 was 0.58 eV off on average (28% of the gap). That failed our check, as it did no better between like cases than predicting no change. On Si its +1/0 levels were on average 0.31 eV too low (28%), and its 0/−1 levels 0.13 eV too high (12%). On SiC those of a C adatom over a second-layer C, which may not be the measured centre, were 2.01 eV too high (62%). Against 46 measured levels of main-group defects in bulk crystals, placed in the middle of such stacks' channels, HSE06 gave a value for 43, and was 0.13 eV off on average (7% of the gap). That missed our marks, but beat predicting no change between like cases. Against 24 measured levels of transition metals placed likewise, HSE06 was 0.18 eV off on average (13% of the gap). That passed our check. Against 7 measured valence offsets of heterojunctions, HSE06 was 0.12 eV off on average (23% of their size). That missed our marks, but beat predicting no change between like cases. HSE06's isotropic hyperfine couplings were a median of 22% from 9 measured ones. That missed our marks, but beat predicting no change between like cases."], "members": [{"member": "0.7 Å into the Si from interface 1, the (001) interface of Si₀.₅Ge₀.₅ under Si (at Si123, which was bonded to three Si and one Ge)", "note": "In HSE06's charge −1 every held start rebonded, so that the defect left the site at which it was made, or spread into the glass. A level to a charge that stayed includes that rearrangement, which needn't be undone when the carrier returns. In r²SCAN charge 0 lies 0.50 eV lower, by its relaxation alone, once the defect has moved to a site nearby, which isn't counted here. In HSE06's charge −2 a neighbouring Si has moved into the vacant site and left its own, which makes another defect. So a level between such a charge and another joins two different defects.", "HSE06": 4.14, "HISS": 4.54, "r²SCAN": 3.99}, {"member": "2.0 Å into the Si from interface 1, the (001) interface of Si₀.₅Ge₀.₅ under Si (at Si134, which was bonded to four Si)", "note": "In r²SCAN charge +2 lies 0.34 eV lower, by its relaxation alone, once the defect has moved to a site nearby, which isn't counted here. In r²SCAN charge +1 lies 0.32 eV lower, by its relaxation alone, once the defect has moved to a site nearby, which isn't counted here. In r²SCAN charge 0 lies 0.32 eV lower, by its relaxation alone, once the defect has moved to a site nearby, which isn't counted here. In r²SCAN charge −1 lies 0.83 eV lower, by its relaxation alone, once the defect has moved to a site nearby, which isn't counted here.", "HSE06": 4.48, "HISS": 4.84, "r²SCAN": 4.3}, {"member": "3.4 Å into the Si from interface 1, the (001) interface of Si₀.₅Ge₀.₅ under Si (at Si143, which was bonded to four Si)", "note": "In HSE06's charge −1 a neighbouring Si has moved into the vacant site and left its own, which makes another defect. So a level between such a charge and another joins two different defects.", "HSE06": 4.46, "HISS": 4.83, "r²SCAN": 4.3}, {"member": "4.8 Å into the Si from interface 1, the (001) interface of Si₀.₅Ge₀.₅ under Si (at Si153, which was bonded to four Si)", "note": "In r²SCAN charge +2 lies 0.10 eV lower, by its relaxation alone, once the defect has moved to a site nearby, which isn't counted here.", "HSE06": 4.56, "HISS": 4.91, "r²SCAN": 4.38}, {"member": "7.5 Å into the Si from interface 1, the (001) interface of Si₀.₅Ge₀.₅ under Si (at Si178, which was bonded to four Si)", "HSE06": 4.54, "HISS": 4.91, "r²SCAN": 4.38}], "agreement": {"margin": 0.05, "all methods": {"on_each_member's_sign": {"agree": 5, "disagree": 0}, "on_each_pair's_order": {"agree": 8, "disagree": 0, "too_close_to_tell": 2}}, "HISS against HSE06": {"on_each_member's_sign": {"agree": 5, "disagree": 0}, "on_each_pair's_order": {"agree": 8, "disagree": 0, "too_close_to_tell": 2}, "mean_difference": 0.37, "mean_absolute_difference_as_percent_of_the_mean_size": 8.3, "mean_absolute_difference_in_changes_between_members_as_percent_of_their_mean_size": 12.0}, "r²SCAN against HSE06": {"on_each_member's_sign": {"agree": 5, "disagree": 0}, "on_each_pair's_order": {"agree": 8, "disagree": 0, "too_close_to_tell": 2}, "mean_difference": -0.166, "mean_absolute_difference_as_percent_of_the_mean_size": 3.7, "mean_absolute_difference_in_changes_between_members_as_percent_of_their_mean_size": 8.7}}}]}